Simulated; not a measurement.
{"formula": "Mg2RuPt9", "space_group": "P4/mmm", "property": "magnetic moments under pressure", "method": {"name": "r²SCAN, from cells of slightly less and more volume with the shape and atoms relaxed, at 0 K", "program": "dft", "known_error": "In our tests of r²SCAN on three strongly magnetic metals, the net moment's fall with pressure was within 12% of the measured one in two of them, but three times too small in YFe₂, and in 29 crystals whose d ln m/d ln V was 1 or more, another meta-GGA found no magnetic order in half, and typically differed by a factor of two in the rest."}, "notes": ["The values leave out spin–orbit coupling.", "The remaining notes are on the crystal's structure and ground state.", "The magnetic orders were compared without spin–orbit coupling, which is strong on Ru, and can change which is lowest.", "r²SCAN can give a metal moments that are too large, or that the real one lacks, and can choose the wrong order."], "structure": {"cell": {"a": 3.925, "c": 11.791}, "sites": [["Mg", "2g", 0, 0, 0.3357], ["Ru", "1a", 0, 0, 0], ["Pt", "1c", 0.5, 0.5, 0], ["Pt", "2e", 0, 0.5, 0.5], ["Pt", "2h", 0.5, 0.5, 0.3335], ["Pt", "4i", 0, 0.5, 0.1657]], "relaxed_in": "r²SCAN", "starting_structure": "a calculated one from the Alexandria database"}, "values": {"log_moment_slope_with_log_volume": 2.36, "hydrostatic_bulk_modulus_GPa": 219}, "ground_state": {"method": "r²SCAN", "program": "dft", "energy_above_hull_meV_per_atom": 16, "magnetic_order": "antiferromagnetic"}, "notes_on_the_results": {"notes": ["With 2% less and more volume (steps of 0.02 in ln V), and the shape and atoms relaxed, in the same magnetic order, the pressure changes by +4.61 and −4.14 GPa, which is a bulk modulus of 219 GPa. Each 1% of volume changes a by 0.34% and c by 0.32%.", "The integral of the spin density's size, which is 0.34 μB per atom, changes by −4.89% when squeezed and by +4.54% when stretched, so d ln m/d ln V is 2.36."]}, "run_times": {"this_property": ["r²SCAN relaxation in a fixed cell, 5 runs (24 atoms, 324 k-points, spin-polarised): from 81 s to 2.8 min (both of those: 3 steps) on 16 vCPUs (Intel Xeon), summing to 10 min."]}}